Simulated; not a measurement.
{"material": "amorphous Ta₆₂B₂₆N₆Nb₆", "family": "amorphous metals", "design": {"base": "Ta", "second": "N", "second_percent": 6, "third": "B", "third_percent": 26, "fourth": "Nb", "fourth_percent": 6}, "nominal_atomic_percent": {"B": 26.0, "N": 6.0, "Nb": 6.0, "Ta": 62.0}, "method": "One cell of this glass, which learned potentials quenched from the melt and DFT then relaxed. One cell's values scatter about the glass's. Where there is nitrogen, springs keep its atoms from pairing while a cell is hot, so a real melt might lose that nitrogen as gas. So fast a quench leaves more disorder than a real glass has, and the composition may really crystallise or unmix. VASP then calculated the cells in r²SCAN at one k-point, without spin. A cell counts as relaxed if no force is over 0.15 eV/Å. For the moduli, our DFT code relaxed the atoms of this cell further, to a tolerance of 0.01 eV/Å, in r²SCAN at one k-point, at VASP's volume and with spin treated as in VASP. No atom moved by more than 0.01 Å. Our DFT code then relaxed the atoms again under each of six strains, at ±1%. A cell gives no moduli if an atom then moves by over 0.15 Å. One k-point is coarse for a metal, so a finer mesh could move the moduli either way. The moduli are Voigt's averages, an upper bound. Neighbours are counted within the mean of their solid-angle shells (but within 0.4 Å of the sum of their covalent radii for a pair with N, or of B or P with B, Si, P or Ge), and their means are over the atoms. The mean bond length averages each kind of bond's median. The formation energy is from the elements' crystals and molecules, whose runs had their own cutoff and k-meshes, with no correction.", "check_against_measurements": {"summary": "Against measurements on amorphous metals, this method's mean error, and its root-mean-square error in a change, were: density 3% high and 9% (31 cases); Young's modulus 9% low and 17% (58 cases, and 2 with no value). Over amorphous materials of all sorts, they were 1% high and 2% for 50 bond lengths, and 1% high and 13% for 53 coordination numbers. No formation energy or thermal conductivity was compared. Magnetisations were compared almost only for alloys rich in Fe, Co and Ni. The spins start parallel, so a dilute alloy can keep a moment here and really be no ferromagnet, as Co₄₅Y₅₅ did, with 0.12 T. Moduli for which DFT relaxed the atoms under strain, as here, weren't compared with measurements. In those that were, a learned potential proposed how the atoms shift, which relaxes them less fully, and so gives stiffer values. So this record's method is probably further below measured moduli, on average, than that comparison shows.", "properties": {"density": {"bar": "missed, with an error in a change of 9%, against a bar of 5.5% and 80% for predicting no change", "least_change_taken_as_resolved": "10%"}, "Young's modulus": {"bar": "unchecked", "least_change_taken_as_resolved": "22%"}}}, "atoms_in_the_cell": {"B": 26, "N": 6, "Nb": 6, "Ta": 62}, "density_g_per_cm3": 13.943, "youngs_modulus_gpa": 211.822, "mean_coordination": 11.28, "mean_bond_length_angstrom": 2.737, "formation_energy_ev_per_atom": -0.276, "bulk_modulus_gpa": 211.918, "shear_modulus_gpa": 79.429, "failures": [], "structure_from_the_learned_potential": {"cubic_cell_side_angstrom": 11.307, "positions_angstrom": {"B": [[0.453, 10.073, 11.179], [0.285, 7.037, 9.38], [3.991, 2.224, 4.603], [8.574, 1.237, 5.507], [7.404, 9.945, 0.704], [2.925, 9.659, 9.028], [10.497, 0.11, 10.9], [6.878, 11.181, 7.652], [1.311, 2.162, 7.262], [9.338, 3.434, 1.234], [10.617, 5.899, 8.518], [6.044, 8.666, 3.166], [5.536, 5.893, 0.657], [1.024, 0.441, 10.749], [4.575, 9.512, 2.894], [3.014, 7.824, 0.758], [3.691, 4.639, 6.759], [8.108, 1.005, 3.85], [1.115, 0.099, 3.957], [4.158, 10.912, 1.878], [0.342, 7.072, 4.572], [7.578, 9.537, 8.062], [6.512, 3.772, 9.399], [9.906, 3.975, 10.9], [11.099, 9.425, 6.684], [1.901, 2.853, 8.806]], "N": [[5.89, 7.896, 6.016], [10.561, 6.453, 5.346], [8.664, 7.203, 3.432], [1.551, 3.846, 0.599], [2.501, 7.096, 7.414], [9.679, 3.948, 4.628]], "Nb": [[5.147, 8.902, 0.657], [3.61, 2.358, 6.785], [7.344, 2.521, 2.16], [7.65, 3.432, 4.792], [3.499, 11.254, 4.411], [3.835, 4.219, 9.02]], "Ta": [[4.653, 4.356, 4.773], [0.86, 7.802, 0.179], [1.181, 4.357, 7.248], [1.798, 6.774, 2.723], [7.489, 8.127, 10.124], [10.298, 2.352, 3.197], [9.666, 8.204, 8.431], [10.518, 7.706, 2.519], [9.359, 10.987, 7.177], [8.778, 0.454, 1.403], [0.478, 7.159, 6.958], [0.22, 4.83, 4.414], [2.119, 0.948, 2.049], [4.458, 6.953, 2.544], [2.548, 6.223, 5.364], [4.272, 8.471, 4.869], [6.902, 9.708, 5.696], [8.063, 2.24, 7.692], [7.664, 4.882, 0.244], [8.156, 2.374, 10.595], [9.842, 6.476, 10.92], [0.458, 9.984, 8.987], [6.191, 4.357, 7.148], [2.572, 3.956, 2.524], [4.524, 6.765, 7.147], [2.81, 10.254, 11.157], [5.602, 1.565, 8.874], [10.053, 10.95, 4.534], [2.764, 7.44, 9.47], [3.174, 5.54, 0.305], [6.867, 6.759, 4.502], [11.025, 1.833, 9.017], [5.304, 9.631, 9.049], [8.383, 9.372, 2.982], [7.349, 7.307, 1.587], [9.593, 9.264, 0.223], [5.775, 0.472, 0.201], [4.593, 1.982, 2.487], [8.911, 5.134, 2.949], [1.693, 2.36, 4.723], [9.454, 8.19, 5.415], [8.173, 11.033, 9.744], [2.624, 0.586, 8.753], [5.998, 4.712, 2.511], [9.374, 5.279, 6.47], [2.408, 9.384, 2.36], [0.994, 0.169, 6.373], [6.278, 11.035, 2.878], [2.446, 9.14, 6.974], [1.025, 9.153, 4.629], [11.253, 10.674, 1.938], [2.71, 2.356, 11.013], [11.287, 4.937, 1.44], [8.532, 4.951, 9.001], [11.2, 2.237, 0.52], [5.636, 6.161, 9.666], [0.801, 4.701, 10.026], [6.099, 1.392, 5.537], [7.298, 7.249, 7.383], [4.562, 10.88, 6.857], [5.329, 3.397, 0.064], [10.452, 2.504, 6.169]]}}, "structure_relaxed_by_dft": {"cubic_cell_side_angstrom": 11.308, "positions_angstrom": {"B": [[0.637, 10.124, 0.16], [0.295, 7.095, 9.334], [3.704, 2.341, 4.308], [8.384, 1.241, 5.436], [7.43, 9.882, 0.755], [2.905, 9.681, 8.995], [10.605, 0.053, 10.998], [6.932, 11.18, 7.793], [1.246, 2.243, 7.309], [9.326, 3.26, 1.277], [10.651, 5.953, 8.435], [6.05, 8.574, 3.064], [5.541, 5.889, 0.718], [1.144, 0.456, 10.716], [4.524, 9.403, 2.832], [3.028, 7.717, 0.635], [3.633, 4.744, 6.748], [7.854, 0.429, 4.021], [0.896, 0.37, 4.074], [4.106, 10.759, 1.781], [0.438, 7.17, 4.547], [7.604, 9.577, 8.136], [6.609, 3.752, 9.404], [9.973, 3.83, 10.863], [11.132, 9.516, 6.719], [1.903, 2.943, 8.793]], "N": [[6.051, 7.969, 6.07], [10.624, 6.563, 5.29], [8.648, 7.133, 3.425], [1.533, 3.867, 0.551], [2.542, 7.187, 7.386], [9.665, 3.97, 4.671]], "Nb": [[5.139, 8.689, 0.624], [3.55, 2.424, 6.698], [7.265, 2.4, 2.226], [7.571, 3.731, 5.058], [3.381, 0.009, 4.351], [3.909, 4.254, 8.981]], "Ta": [[4.491, 4.423, 4.738], [0.828, 7.736, 0.173], [1.181, 4.442, 7.21], [1.805, 6.679, 2.701], [7.459, 8.284, 10.147], [10.494, 2.31, 3.294], [9.674, 8.308, 8.416], [10.496, 7.522, 2.491], [9.405, 11.066, 7.35], [8.778, 0.431, 1.444], [0.535, 7.283, 6.948], [0.222, 4.875, 4.42], [1.998, 0.77, 2.072], [4.455, 6.886, 2.635], [2.65, 6.438, 5.339], [4.522, 8.675, 4.944], [7.123, 9.882, 5.781], [7.882, 2.138, 7.658], [7.748, 4.796, 0.248], [8.143, 2.301, 10.639], [9.758, 6.443, 10.672], [0.496, 9.979, 9.126], [6.084, 4.38, 7.185], [2.439, 3.832, 2.48], [4.605, 6.844, 7.187], [2.924, 10.158, 11.074], [5.534, 1.569, 8.969], [9.997, 11.039, 4.733], [2.787, 7.464, 9.447], [3.199, 5.452, 0.307], [6.902, 6.742, 4.52], [11.026, 1.867, 9.095], [5.253, 9.723, 8.981], [8.382, 9.35, 3.051], [7.366, 7.228, 1.568], [9.644, 9.238, 0.284], [5.78, 0.37, 0.138], [4.482, 1.853, 2.246], [8.866, 5.018, 2.995], [1.532, 2.457, 4.877], [9.533, 8.302, 5.385], [8.171, 11.006, 9.841], [2.692, 0.648, 8.716], [5.967, 4.595, 2.561], [9.417, 5.442, 6.408], [2.363, 9.244, 2.229], [1.01, 0.211, 6.464], [6.186, 10.907, 2.771], [2.588, 9.228, 6.932], [1.064, 9.324, 4.607], [11.094, 10.624, 2.236], [2.663, 2.355, 10.951], [11.153, 4.901, 1.387], [8.866, 4.478, 8.842], [11.281, 2.186, 0.592], [5.784, 6.152, 9.761], [0.788, 4.716, 9.995], [5.913, 1.66, 4.878], [7.393, 7.254, 7.426], [4.737, 11.109, 6.723], [5.363, 3.404, 0.045], [10.324, 2.518, 6.255]]}}, "run_times": ["tight r²SCAN relaxation in our DFT code, 6 runs (100 atoms): 33 to 164 s each on 16 vCPUs (AMD EPYC).", "r²SCAN relaxations in our DFT code at a strain of each sign, 26 runs (100 atoms): 80 to 212 s each on 16 vCPUs (AMD EPYC, Intel Xeon)."]}